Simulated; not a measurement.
{"material": "amorphous SiO₂/largely crystalline HfO₂ with an oxide layer of 50% Lu and 50% Nb, at 3.6×10¹⁴ cations/cm²", "family": "thinner and thicker dipole layers between amorphous silica and largely crystalline hafnia", "design": {"dopant": "Lu", "codopant": "Nb", "share": 50, "cations": 4}, "added_cations_1e14_per_cm2": {"Lu": 1.81, "Nb": 1.81}, "method": "Learned potentials made this structure. NEP89 quenched the two films, and PET-MAD relaxed them, and then, with every mass set to 25 u, melted the middle of the stack at 5000 K, held it at 3200 K for 4.5 ps, cooled it to 1400 K in 9 ps and then to 100 K, and relaxed it. r²SCAN at 500 eV (PAW, Γ point, dipole correction) then relaxed it for up to 12 steps, towards 0.12 eV/Å. Atoms tagged 0 stayed where the potentials put them, and those tagged 2 moved as one body. The undoped stacks' and crystalline oxides' values were calculated beforehand in the DFT code, with the same PAW files. A threshold shift is the vacuum step of a blank, which is the same stack with a layer of HfO₂, less this stack's. The blank's layer has as many cations as this one. What HSE06 adds to the blank is taken from a blank with eight. No cell was tested for whether bonds still join the silica to the hafnia.", "check_against_measurements": "At this dose the method failed its check. With La, Al and Y, mean shifts from the blank were 0.165 V off, where predicting no shift gives 0.166, though the three came out in the measured order. From the stack with no layer, which wasn't the check's zero, they were 0.05 V off. The measured values were interpolated or scaled from other doses, and the other elements and quantities are unchecked at this one. No measured shift was compared for Lu. No measured shift was compared for Nb.", "limits": "There is no silicon channel, gate metal or fixed charge, and the layer was put at the interface by hand. The potentials have no explicit long-range electrostatics. PET-MAD's energies favour large dipoles more than r²SCAN's do, so it probably exaggerates differences between layers. The slab's free faces can set its gap. The melt's height is fixed by an assumed volume for each oxide, which the added thickness mostly repeats.", "note": "This is one small glass. Its step scatters from glass to glass by 0.6 to 1.2 V, depending on the layer, so only the mean of many is a prediction. A state's shares are as the DFT code divides it among the atoms, and another division would give other shares.", "zero_of_the_shifts": "The blank only adds HfO₂ to HfO₂, which should shift nothing, yet its vacuum step lies 0.21 ± 0.05 V from that of the stack with no layer, for an unknown cause. So the zero of these shifts is unsure by about that much, and those from the blank were mostly more negative than the measured ones. This layer's mean shift is negative from the blank and positive from the stack with no layer, so the calculation doesn't show which way it moves a threshold.", "threshold_shift_of_all_cells_V": {"mean": -0.045, "standard_error": 0.076, "cells": 127, "mean_from_the_stack_with_no_layer": 0.175}, "r2SCAN": {"vacuum_step_hafnia_less_silica_eV": -1.541, "slab_gap_eV": 3.281, "highest_filled_state_shares": {"Si": 0.0, "O": 0.91, "Hf": 0.05, "Nb": 0.0, "Lu": 0.04}, "lowest_empty_state_shares": {"Si": 0.0, "O": 0.31, "Hf": 0.07, "Nb": 0.61, "Lu": 0.01}, "threshold_shift_V": -0.018, "largest_force_left_eV_per_angstrom": 0.098, "dopants": {"Lu": {"effective_coordination_number": 4.73, "oxygen_bond_angstrom": 2.183, "share_of_its_oxygens_on_Si": 0.36, "share_of_its_oxygens_on_Hf": 0.82}, "Nb": {"effective_coordination_number": 4.88, "oxygen_bond_angstrom": 1.928, "share_of_its_oxygens_on_Si": 0.3, "share_of_its_oxygens_on_Hf": 0.6}}, "Si_O_Si_bridges": 43, "oxygens_on_one_Si": 10, "O_O_bonds": 0}, "structure_from_the_learned_potentials": {"cell_angstrom": [10.5, 10.5, 28.0], "elements": "Si O Si O Si O Si Si O O O Si O Si O O O Si O O O O Si O Si O O O O Si O O O O O O Si Si Si Si Si O O O O O Si O O O O O O O O O Si O O O Si Si O O O Si O Si O O Si Si O O Hf Hf O O Hf O Hf O O O O Hf Hf O Hf O Hf O O Hf O O O O O Hf O Hf O O O O Hf O O O O Hf O O Hf O O Hf Hf O O Hf O Hf Hf O Hf O O O Hf O O O Hf O O O O O O Hf Hf O O Nb O O O Lu O Lu O O O Nb", "tags": "010100001111110111111101100110010010111010000111100000100001010011010010121221122121122112221112211121211111221211112211122212121221221222121222111111111111", "positions_angstrom": [[3.743, 9.258, 7.28], [4.592, 4.059, 10.883], [0.996, 9.025, 6.439], [3.486, 1.634, 10.765], [5.669, 6.847, 7.446], [3.729, 0.395, 7.494], [1.188, 6.043, 6.119], [9.689, 3.949, 5.888], [9.26, 9.086, 14.918], [10.452, 6.404, 12.533], [8.976, 4.291, 12.406], [8.72, 1.263, 9.31], [1.155, 7.673, 10.299], [1.4, 3.768, 10.567], [6.398, 7.084, 8.872], [5.513, 6.753, 17.378], [4.203, 3.57, 13.439], [9.421, 5.496, 13.424], [0.179, 4.634, 9.985], [8.962, 10.337, 10.039], [4.071, 6.076, 12.736], [0.939, 2.238, 10.936], [3.985, 4.706, 6.241], [7.171, 2.498, 12.12], [1.886, 1.007, 14.194], [5.349, 4.508, 5.315], [6.988, 3.467, 7.149], [8.721, 2.659, 10.175], [1.87, 0.548, 12.662], [10.188, 5.199, 8.554], [9.614, 4.097, 7.515], [9.012, 1.538, 13.897], [8.946, 6.193, 8.838], [3.477, 3.138, 6.479], [2.178, 4.438, 11.833], [4.702, 2.614, 8.561], [3.791, 4.529, 12.252], [8.683, 9.287, 11.24], [3.898, 2.973, 9.895], [4.295, 1.884, 7.176], [8.024, 3.675, 11.26], [2.595, 9.152, 6.131], [4.532, 5.652, 7.491], [8.241, 4.316, 5.183], [0.747, 9.041, 8.05], [2.492, 3.617, 9.373], [0.682, 7.701, 11.884], [8.013, 7.851, 10.75], [7.802, 10.264, 12.222], [8.18, 1.117, 6.144], [0.695, 7.567, 5.772], [9.844, 1.242, 8.154], [0.072, 10.287, 5.951], [0.232, 5.026, 5.302], [1.737, 10.242, 10.188], [2.716, 5.594, 5.716], [6.854, 4.629, 5.997], [5.634, 1.477, 6.364], [7.288, 1.22, 8.555], [2.072, 7.898, 12.675], [9.772, 1.103, 6.502], [7.665, 1.208, 12.986], [5.046, 8.304, 6.944], [3.22, 8.6, 8.673], [7.393, 5.058, 10.56], [7.663, 6.532, 9.787], [6.85, 6.189, 6.507], [1.725, 8.86, 9.33], [0.929, 5.877, 7.73], [10.278, 2.436, 5.704], [2.013, 1.018, 11.115], [7.044, 1.832, 7.059], [1.99, 8.544, 15.028], [3.057, 3.053, 20.805], [5.115, 10.417, 15.363], [1.808, 6.545, 22.391], [5.911, 4.8, 22.815], [7.032, 4.098, 18.436], [0.102, 10.197, 18.782], [0.661, 4.796, 22.817], [1.808, 3.048, 22.391], [4.512, 1.164, 19.135], [8.306, 3.047, 20.805], [8.575, 2.203, 16.372], [0.273, 3.049, 17.172], [9.72, 8.295, 21.287], [7.058, 3.048, 22.392], [10.137, 4.635, 14.632], [1.485, 3.269, 18.713], [0.664, 8.296, 22.811], [4.47, 8.3, 21.287], [5.585, 10.049, 21.001], [1.669, 1.113, 18.907], [3.852, 5.586, 17.404], [9.574, 10.166, 17.139], [0.663, 1.298, 22.814], [8.305, 6.551, 20.804], [6.909, 9.629, 16.415], [8.284, 6.353, 14.167], [3.185, 10.186, 18.648], [3.104, 4.801, 22.763], [6.687, 6.278, 18.847], [0.334, 6.544, 21.001], [4.742, 4.878, 19.142], [4.506, 9.884, 17.16], [6.987, 1.417, 18.45], [5.367, 2.871, 18.074], [10.185, 8.228, 19.212], [0.336, 3.048, 21.001], [3.054, 10.047, 20.803], [9.655, 1.4, 19.248], [9.721, 4.796, 21.288], [4.434, 8.706, 19.248], [5.017, 4.286, 16.511], [8.356, 0.305, 15.62], [0.675, 0.461, 15.148], [8.355, 1.301, 22.763], [1.807, 10.046, 22.388], [6.168, 9.891, 18.539], [3.132, 3.249, 17.651], [3.231, 6.215, 15.48], [9.721, 1.298, 21.287], [5.912, 1.298, 22.816], [7.056, 6.549, 22.39], [8.559, 2.831, 18.357], [3.105, 8.298, 22.762], [10.396, 6.387, 18.36], [3.105, 1.3, 22.756], [7.085, 8.282, 18.982], [8.352, 4.799, 22.76], [4.47, 4.799, 21.288], [1.748, 5.455, 18.202], [8.356, 8.298, 22.763], [8.305, 10.049, 20.806], [10.255, 2.822, 15.232], [5.584, 3.048, 21.002], [3.055, 6.548, 20.804], [5.913, 8.301, 22.814], [1.58, 9.358, 17.593], [0.332, 10.047, 21.001], [8.407, 6.282, 17.724], [4.473, 1.298, 21.285], [7.059, 10.048, 22.392], [5.584, 6.55, 21.0], [4.681, 8.633, 14.346], [3.382, 7.353, 14.001], [1.652, 2.609, 14.483], [10.085, 8.914, 11.974], [5.252, 1.772, 16.33], [8.14, 7.426, 15.909], [9.911, 4.518, 19.146], [3.78, 3.005, 15.334], [3.374, 0.77, 14.78], [10.367, 7.313, 16.507], [6.696, 0.73, 14.245], [0.513, 9.025, 15.892]]}, "structure_after_r2SCAN": {"cell_angstrom": [10.5, 10.5, 28.0], "elements": "Si O Si O Si O Si Si O O O Si O Si O O O Si O O O O Si O Si O O O O Si O O O O O O Si Si Si Si Si O O O O O Si O O O O O O O O O Si O O O Si Si O O O Si O Si O O Si Si O O Hf Hf O O Hf O Hf O O O O Hf Hf O Hf O Hf O O Hf O O O O O Hf O Hf O O O O Hf O O O O Hf O O Hf O O Hf Hf O O Hf O Hf Hf O Hf O O O Hf O O O Hf O O O O O O Hf Hf O O Nb O O O Lu O Lu O O O Nb", "tags": "010100001111110111111101100110010010111010000111100000100001010011010010121221122121122112221112211121211111221211112211122212121221221222121222111111111111", "positions_angstrom": [[3.743, 9.258, 7.28], [4.57, 4.068, 10.845], [0.996, 9.025, 6.439], [3.469, 1.629, 10.747], [5.669, 6.847, 7.446], [3.729, 0.395, 7.494], [1.188, 6.043, 6.119], [9.689, 3.949, 5.888], [9.141, 9.082, 14.822], [10.375, 6.37, 12.435], [8.911, 4.237, 12.398], [8.721, 1.244, 9.304], [1.117, 7.646, 10.242], [1.383, 3.756, 10.546], [6.398, 7.084, 8.872], [5.363, 6.742, 17.275], [4.166, 3.536, 13.378], [9.355, 5.488, 13.358], [0.162, 4.626, 9.981], [8.962, 10.307, 10.003], [4.061, 6.061, 12.707], [0.923, 2.228, 10.914], [3.985, 4.706, 6.241], [7.077, 2.472, 12.03], [1.794, 0.983, 14.126], [5.349, 4.508, 5.315], [6.988, 3.467, 7.149], [8.73, 2.631, 10.176], [1.832, 0.498, 12.607], [10.188, 5.199, 8.554], [9.614, 4.097, 7.515], [8.916, 1.52, 13.8], [8.946, 6.193, 8.838], [3.477, 3.138, 6.479], [2.158, 4.441, 11.8], [4.702, 2.614, 8.561], [3.769, 4.527, 12.214], [8.659, 9.262, 11.202], [3.878, 2.968, 9.879], [4.295, 1.884, 7.176], [7.977, 3.645, 11.223], [2.595, 9.152, 6.131], [4.532, 5.652, 7.491], [8.241, 4.316, 5.183], [0.747, 9.041, 8.05], [2.469, 3.595, 9.348], [0.634, 7.664, 11.816], [7.99, 7.826, 10.741], [7.74, 10.233, 12.149], [8.18, 1.117, 6.144], [0.695, 7.567, 5.772], [9.844, 1.242, 8.154], [0.072, 10.287, 5.951], [0.232, 5.026, 5.302], [1.727, 10.229, 10.157], [2.716, 5.594, 5.716], [6.854, 4.629, 5.997], [5.634, 1.477, 6.364], [7.288, 1.22, 8.555], [2.034, 7.836, 12.59], [9.772, 1.103, 6.502], [7.572, 1.18, 12.894], [5.046, 8.304, 6.944], [3.22, 8.6, 8.673], [7.373, 5.035, 10.525], [7.656, 6.515, 9.775], [6.85, 6.189, 6.507], [1.722, 8.846, 9.319], [0.929, 5.877, 7.73], [10.278, 2.436, 5.704], [1.995, 1.005, 11.08], [7.044, 1.832, 7.059], [1.875, 8.505, 14.923], [2.946, 3.042, 20.677], [5.021, 10.401, 15.266], [1.697, 6.534, 22.263], [5.8, 4.789, 22.687], [6.932, 4.093, 18.307], [0.001, 10.192, 18.66], [0.55, 4.785, 22.69], [1.697, 3.037, 22.263], [4.412, 1.148, 19.016], [8.195, 3.036, 20.677], [8.482, 2.207, 16.256], [0.186, 3.041, 17.034], [9.609, 8.284, 21.159], [6.947, 3.037, 22.264], [10.098, 4.68, 14.58], [1.36, 3.252, 18.6], [0.553, 8.285, 22.684], [4.359, 8.289, 21.159], [5.474, 10.038, 20.874], [1.57, 1.108, 18.77], [3.715, 5.558, 17.308], [9.468, 10.156, 17.03], [0.552, 1.287, 22.686], [8.194, 6.54, 20.677], [6.804, 9.635, 16.319], [8.202, 6.349, 14.065], [3.082, 10.172, 18.521], [2.993, 4.79, 22.635], [6.549, 6.253, 18.722], [0.223, 6.533, 20.874], [4.647, 4.868, 19.036], [4.397, 9.873, 17.05], [6.895, 1.413, 18.347], [5.272, 2.858, 17.971], [10.058, 8.222, 19.084], [0.225, 3.037, 20.873], [2.944, 10.036, 20.676], [9.571, 1.407, 19.121], [9.61, 4.785, 21.16], [4.33, 8.691, 19.13], [4.908, 4.274, 16.423], [8.254, 0.308, 15.528], [0.571, 0.435, 15.052], [8.244, 1.29, 22.635], [1.696, 10.035, 22.26], [6.06, 9.88, 18.436], [3.015, 3.258, 17.544], [3.091, 6.16, 15.387], [9.61, 1.287, 21.159], [5.802, 1.287, 22.689], [6.946, 6.538, 22.262], [8.455, 2.823, 18.24], [2.994, 8.287, 22.634], [10.264, 6.379, 18.244], [2.994, 1.289, 22.628], [6.968, 8.265, 18.855], [8.241, 4.788, 22.632], [4.359, 4.788, 21.16], [1.619, 5.446, 18.105], [8.245, 8.288, 22.635], [8.194, 10.038, 20.678], [10.155, 2.836, 15.112], [5.473, 3.037, 20.875], [2.944, 6.537, 20.677], [5.802, 8.29, 22.686], [1.471, 9.341, 17.482], [0.221, 10.036, 20.873], [8.283, 6.276, 17.606], [4.362, 1.287, 21.158], [6.948, 10.037, 22.264], [5.473, 6.539, 20.872], [4.608, 8.601, 14.286], [3.31, 7.325, 13.944], [1.552, 2.589, 14.371], [10.063, 8.895, 11.935], [5.176, 1.752, 16.24], [8.009, 7.435, 15.804], [9.794, 4.498, 19.02], [3.676, 2.979, 15.262], [3.267, 0.751, 14.743], [10.252, 7.304, 16.401], [6.588, 0.705, 14.132], [0.403, 9.007, 15.783]]}, "run_times": ["melt and quench of 2 cells with the learned potential PET-MAD, 64 runs (156 atoms): 2,317 to 8,830 s each on 4 vCPUs (AMD EPYC, Intel Xeon).", "r²SCAN relaxation, 128 runs (156 atoms): 82 to 700 s each on 16 vCPUs (AMD EPYC, Intel Xeon).", "HSE06 single point, 4 runs (156 atoms): 394 to 645 s each on 16 vCPUs (AMD EPYC, Intel Xeon)."]}